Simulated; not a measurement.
{"formula": "CaTi4O8", "space_group": "C2/m", "property": "refractive index and optical absorption", "method": {"name": "r²SCAN+U by independent particles, moved to HSE06's gap, without excitons, local fields, phonons or spin–orbit coupling", "program": "dft", "known_error": "We have no test on magnets, and in our tests on 54 other crystals with direct gaps over 1.2 eV, it missed the refractive index measured below the gap by 3% on average."}, "notes": ["HSE06 can hold up moments and open a false gap in a compound that is really a metal, as many with one d electron or a mixed valence are.", "The onsets share the error of HSE06's gap. In our tests on seven magnetic oxides of Ti or V, HSE06's gap was 0.9 to 2.2 eV wider than the measured one.", "Coordinates of k are in the reciprocal axes of the conventional cell.", "The remaining notes are on the crystal's structure and ground state.", "r²SCAN+U can choose the wrong magnetic order, or give one to a crystal that really has none.", "A U can give moments to a compound with one d electron that really has none, as it does the metal SrVO₃, and VO₂, whose ions really pair.", "With a U, an order of the d orbitals can distort a crystal far more than it really does."], "caution": "Some of these results are doubtful; see the notes after them.", "values": {"refractive_index_at_long_wavelengths": 2.24, "electronic_permittivity": 5.01, "refractive_index_at_589_nm": 2.12, "refractive_index_at_589_nm_by_polarisation": {"at 22° from a": 2.18, "at 53° from c": 1.95, "along b": 2.4}, "birefringence_at_long_wavelengths": 0.58, "birefringence_at_589_nm": 0.447, "abbe_number": null, "onset_of_direct_absorption_at_1_per_μm_eV": 1.53, "onset_above_band_gap_eV": 0.38, "onset_of_direct_absorption_at_10_per_μm_eV": 1.76, "direct_absorption_at_589_nm_per_μm": 13, "efficiency_of_an_ideal_solar_cell_0.5_μm_thick_by_direct_absorption_percent": 20.7}, "structure": {"cell": {"a": 10.417, "b": 5.969, "c": 6.511, "beta": 121.31}, "sites": [["Ca", "2a", 0, 0, 0], ["Ti", "2c", 0, 0, 0.5], ["Ti", "2d", 0, 0.5, 0.5], ["Ti", "4f", 0.25, 0.25, 0.5], ["O", "4i", 0.2237, 0, 0.673], ["O", "4i", 0.2629, 0, 0.3102], ["O", "8j", 0.0298, 0.2493, 0.3112]], "relaxed_in": "r²SCAN+U (U = 1.4 eV on Ti)", "starting_structure": "a calculated one from the Materials Project"}, "ground_state": {"method": "r²SCAN+U", "program": "dft", "energy_above_hull_meV_per_atom": 94, "magnetic_order": "ferromagnetic", "kind_of_order_is_decided_in_this_method": false}, "notes_on_the_results": {"notes": ["Every transition is moved up by 0.83 eV, which makes the least direct gap 1.53 eV, as in HSE06. The band gap in HSE06 is 1.15 eV, and without a phonon or the flip of a spin nothing is absorbed between the two.", "The transition across r²SCAN+U's least direct gap, at the zone-boundary point k = (1, 0, −0.5), is weak: its Kane energy 2|p|²/m is 0.22 eV, as a mean over polarisations. No transition at that point up to 3.0 eV higher has a mean Kane energy of 1 eV.", "Some polarisation reaches 1 per μm at 1.53 eV, and at 1.95 eV all of them do, a spread of 0.43 eV. The first polarisation lies at 4° from a and the last perpendicular to the ab plane, 87° apart.", "Up to 9 eV, the mean ε₂, smoothed by 0.1 eV, has peaks of 3.8 at 1.9 eV and 3.8 at 5.9 eV.", "Light of 589 nm lies above the direct gap, so the index there is the real part of a complex one, which we haven't tested and which can change fast with the wavelength. The mean index doesn't rise from 656 nm to 486, where it is 2.46 and 1.84, so it has no Abbe number.", "Sunlight (AM1.5G) offers 42.3 mA/cm² above the band gap of 1.15 eV, of which a film 500 nm thick on a mirror, with no reflection at its front, absorbs 26.5 by direct transitions. With only the radiative loss of a perfect absorber with that gap, a film's efficiency would be 20.7%. That is as uncertain as the absorption near the edge.", "The shift exceeds the gap that it corrects, so the strength of the absorption near the edge is uncertain. Where that absorption is strong, the index is uncertain too, even at long wavelengths. In a magnet one shift for all transitions is crude, and those within an ion's own shell, which colour many such crystals, are missing.", "The remaining notes are on the crystal's structure and ground state.", "The crystal's relaxation began in space group R-3m with 13 atoms in the primitive cell, and didn't keep that symmetry.", "The magnetic order is undecided, since the lowest states are too close to rank with confidence."]}, "run_times": {"this_property": ["HSE06 single point with band energies (13 atoms, 48 k-points, bands at 5 k-points, spin-polarised): 42 s on 16 vCPUs (AMD EPYC).", "r²SCAN+U single point with independent-particle optics (13 atoms, 240 k-points, 120-point k-mesh for the optics, 118 bands, k·p interpolation between the k-points, spin-polarised): 36 s on 16 vCPUs (AMD EPYC).", "r²SCAN+U single point with independent-particle optics (13 atoms, 240 k-points, 1 k-point for the optics, 43 empty bands, spin-polarised): 35 s on 16 vCPUs (AMD EPYC).", "Together these used 30 vCPU-minutes."]}}